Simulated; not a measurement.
{"formula": "Sc4Zn3Sn", "space_group": "R-3m", "property": "orbital make-up of the electronic states", "method": {"name": "r²SCAN, with Löwdin's projections of the states", "program": "our DFT code", "known_error": "In our tests on 61 crystals, our DFT code and VASP agreed within 0.05 eV on a centre and 1 point on a share nine times in ten, but another choice of orbitals often changes a share by 10 to 60% of itself, and typically moves a centre by 0.1 eV, or by 0.3 for an early metal's d and 0.7 for a metal's p."}, "notes": ["Our DFT code projects the states on free atoms' orbitals, made orthogonal by Löwdin's method, and our own script averages over energy, so counts and shares are approximate.", "A shell's centre is the mean energy of the middle 80% of its filled states, over all its element's atoms, and its marks are the means around their 10% and 90% points. Its count includes its share of the bonds, so a formally empty shell has one too.", "In our tests against measurement (in arXiv:1505.05245 and arXiv:2007.11150), r²SCAN put the d states of Zn and Cd 1.6 to 3.2 eV too high.", "Energies are from the Fermi level, and states are counted down to −17 eV. A shell may have gaps between its marks, so its centre is a mean and needn't be a level. Weight in a distant band can pull a mark far out, and the centre too.", "Densities of states are of both spins, and are converged to about 5%, except beside narrow peaks and in dips. Those at the Fermi level are averaged over about 0.1 eV, so beside a steep edge they take in its tail.", "The rest of the states lies in shells that aren't named, such as most elements' outer s, or in no orbital, as between the atoms. Most metals' empty p shells aren't projected on, so their neighbours' counts and shares take in part of that weight.", "The d shell of Sc is wide enough to take in part of the neighbours' states, so its weight in the filled states and at the Fermi level can be too high.", "These states are calculated without spin–orbit coupling, which would split Sn 5p."], "values": {"filled_shells": {"Sc 3d": {"electrons_per_atom": 2.1, "centre_eV": -1.65, "lower_mark_eV": -5.0, "upper_mark_eV": -0.2}, "Zn 3d": {"electrons_per_atom": 9.9, "centre_eV": -7.35, "lower_mark_eV": -7.5, "upper_mark_eV": -7.2}, "Sn 5s": {"electrons_per_atom": 1.4, "centre_eV": -8.11, "lower_mark_eV": -9.1, "upper_mark_eV": -5.1}, "Sn 5p": {"electrons_per_atom": 3.5, "centre_eV": -2.88, "lower_mark_eV": -5.3, "upper_mark_eV": -1.4}}, "states_at_the_fermi_level_per_eV_per_atom": 0.67, "mean_states_per_eV_per_atom_in_ranges_from_the_fermi_level": {"−1.5 to 0 eV": 0.59, "−0.3 to 0 eV": 0.7, "0 to 0.3 eV": 0.57, "0 to 1.5 eV": 0.95}, "shares_at_the_fermi_level_percent": {"Sc 3d": 86, "Zn 3d": 1, "Sn 5p": 1, "the rest": 12}, "states_at_the_fermi_level_per_eV_per_atom_of_its_element": {"Sc 3d": 1.14, "Zn 3d": 0.019, "Sn 5s": 0.013, "Sn 5p": 0.053}}, "structure": {"cell": {"a": 4.777, "c": 23.621}, "sites": [["Sc", "6c", 0, 0, 0.1204], ["Sc", "6c", 0, 0, 0.3713], ["Zn", "3a", 0, 0, 0], ["Zn", "6c", 0, 0, 0.254], ["Sn", "3b", 0, 0, 0.5]], "relaxed_in": "r²SCAN", "starting_structure": "a calculated one from the Alexandria database"}, "ground_state": {"method": "r²SCAN", "program": "our DFT code", "energy_above_hull_meV_per_atom": 54, "magnetic_order": "none"}, "notes_on_the_results": {"notes": ["Within 1.5 eV of the Fermi level the density of states, per eV and atom and averaged over about 0.1 eV, is highest (1.46) at +1.45 eV. Within 1.5 eV of the Fermi level it is lowest (0.39) at +0.55 eV."]}, "run_times": {"this_property": ["Our DFT code, r²SCAN single point with density of states (8 atoms, 9×9×9 k-mesh, 16×16×16 k-mesh for the density of states): 14 s on 16 vCPUs (AMD EPYC)."]}}